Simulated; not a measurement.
{"formula": "MgFe(CO3)2", "space_group": "P-1", "property": "Raman spectrum", "method": {"name": "harmonic modes at Γ, from force constants by displacements in r²SCAN+U", "program": "The DFT code, with our own scripts for the modes and their symmetries", "known_error": "In our tests on 11 magnets with a gap, ten of them with a U, half of 62 measured Raman lines were met within 1.2%, and nine in ten within 3.8%."}, "notes": ["Only a few kinds of bond are examined in naming a mode's motion, so it may also stretch others.", "Scattering by magnons is left out.", "The remaining notes are on the crystal's structure and ground state.", "The crystal's structure is within 0.1 Å of space group R-3.", "In our tests on oxides, the gap in r²SCAN with a U missed measured ones by 0.5 eV on average, and was about as often too wide as too narrow.", "r²SCAN+U can choose the wrong magnetic order, or give one to a crystal that really has none.", "With a U, an order of the d orbitals can distort a crystal far more than it really does."], "caution": "The crystal's structure or ground state is in some doubt; see the notes after the results.", "values": {"lines_allowed_by_symmetry": 12, "strongest_line_cm-1": null, "strongest_line_percent_of_area": null, "strongest_line_efficiency_1e-9_per_cm_per_sr": null, "total_efficiency_1e-9_per_cm_per_sr": null, "lines": [{"frequency_cm-1": 184, "symmetry": "Ag", "kinetic_energy_and_motion": "O 83%, C 17%; shifts CO₃ groups"}, {"frequency_cm-1": 212, "symmetry": "Ag", "kinetic_energy_and_motion": "O 83%, C 17%; shifts CO₃ groups"}, {"frequency_cm-1": 295, "symmetry": "Ag", "kinetic_energy_and_motion": "O 92%; turns CO₃ groups"}, {"frequency_cm-1": 296, "symmetry": "Ag", "kinetic_energy_and_motion": "O 98%; turns CO₃ groups"}, {"frequency_cm-1": 324, "symmetry": "Ag", "kinetic_energy_and_motion": "O 99%; turns CO₃ groups"}, {"frequency_cm-1": 384, "symmetry": "Ag", "kinetic_energy_and_motion": "O 85%, C 15%; stretches Fe–O and Mg–O"}, {"frequency_cm-1": 715, "symmetry": "Ag", "kinetic_energy_and_motion": "O 93%; bends CO₃ groups"}, {"frequency_cm-1": 729, "symmetry": "Ag", "kinetic_energy_and_motion": "O 93%; bends CO₃ groups"}, {"frequency_cm-1": 863, "symmetry": "Ag", "kinetic_energy_and_motion": "C 75%, O 25%; bends CO₃ groups"}, {"frequency_cm-1": 1099, "symmetry": "Ag", "kinetic_energy_and_motion": "O 100%; stretches C–O symmetrically"}, {"frequency_cm-1": 1397, "symmetry": "Ag", "kinetic_energy_and_motion": "C 76%, O 24%; stretches C–O antisymmetrically"}, {"frequency_cm-1": 1445, "symmetry": "Ag", "kinetic_energy_and_motion": "C 75%, O 25%; stretches C–O antisymmetrically"}], "optical_modes_by_where_symmetry_allows_them": {"Raman": "12Ag", "infrared": "15Au"}}, "structure": {"cell": {"a": 4.648, "b": 4.678, "c": 5.712, "alpha": 90.54, "beta": 113.68, "gamma": 119.73}, "sites": [["Mg", "1a", 0, 0, 0], ["Fe", "1g", 0, 0.5, 0.5], ["C", "2i", 0.496, 0.7484, 0.2454], ["O", "2i", 0.2249, 0.2449, 0.7552], ["O", "2i", 0.2246, 0.4709, 0.2464], ["O", "2i", 0.4863, 0.0179, 0.2447]], "relaxed_in": "r²SCAN+U (U = 2.5 eV on Fe)", "starting_structure": "a calculated one from the Materials Project"}, "ground_state": {"method": "r²SCAN+U", "program": "dft", "energy_above_hull_meV_per_atom": 0, "magnetic_order": "antiferromagnetic", "kind_of_order_is_decided_in_this_method": false}, "notes_on_the_results": {"notes": ["The lines' areas aren't calculated. The DFT code gives a magnet's only in a GGA, and in PBEsol without a U this one has no gap, or almost none.", "A separate calculation of its harmonic spectrum, by frozen waves, found no imaginary mode at its own wavevectors.", "The remaining notes are on the crystal's structure and ground state.", "The crystal's relaxation began in space group R-3 with 10 atoms in the primitive cell, and didn't keep that symmetry.", "The magnetic order is undecided, since the lowest states are too close to rank with confidence.", "The gap depends on the order: in r²SCAN+U and on the same k-points, another state, with a net moment of 4.0 μB per formula unit, has a gap that is 0.20 eV narrower."]}, "run_times": {"this_property": ["r²SCAN+U finite-difference Γ-point phonons with their ground state (20 atoms, 60 k-points, spin-polarised): 6.8 min on 16 vCPUs (AMD EPYC).", "PBEsol single point (20 atoms, 60 k-points, spin-polarised): 26 s on 4 vCPUs (Intel Xeon).", "Together these used 1.8 vCPU-hours."]}}